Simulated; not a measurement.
{"formula": "KBOF2", "space_group": "P2_1/c", "property": "point defect", "of": {"defect": "Si on B's site", "site": ["B", "4e", 0.346, 0.2332, 0.8654]}, "method": {"name": "HSE06 supercell at one k-point, with the atoms held where r²SCAN left them after a search in PBEsol, and corrected for its size", "program": "VASP 6.6.1, with our DFT code for the band gap and the permittivities, and pydefect 0.10.1 for the correction"}, "notes": ["Only the nearest neighbours are listed, so longer bonds may be left out.", "The remaining notes are on the crystal's structure and ground state.", "The gap in r²SCAN is typically 20 to 30% too narrow, by our tests."], "caution": "Some of these results are doubtful; see the notes after them.", "values": {"host_band_gap_eV": 8.11, "stable_charges": [1, -1], "transition_levels": [{"charges": "+1/-1", "above_valence_band_eV": 5.77, "below_conduction_band_eV": 2.34}]}, "structure": {"cell": {"a": 9.732, "b": 6.919, "c": 15.077, "beta": 128.7}, "sites": [["K", "4e", 0.1039, 0.0928, 0.431], ["K", "4e", 0.2852, 0.5664, 0.5823], ["K", "4e", 0.347, 0.7163, 0.8527], ["B", "4e", 0.0844, 0.1476, 0.1762], ["B", "4e", 0.2859, 0.1079, 0.6913], ["B", "4e", 0.346, 0.2332, 0.8654], ["O", "4e", 0.1414, 0.2386, 0.6256], ["O", "4e", 0.1999, 0.1392, 0.2967], ["O", "4e", 0.3576, 0.0828, 0.8062], ["F", "4e", 0.051, 0.549, 0.6313], ["F", "4e", 0.0896, 0.7152, 0.3665], ["F", "4e", 0.2292, 0.5818, 0.1357], ["F", "4e", 0.3431, 0.1514, 0.9531], ["F", "4e", 0.421, 0.1662, 0.6827], ["F", "4e", 0.4902, 0.6547, 0.0692]], "relaxed_in": "r²SCAN", "starting_structure": "a measured one from the Crystallography Open Database"}, "ground_state": {"method": "r²SCAN", "program": "our DFT code", "energy_above_hull_meV_per_atom": 0, "magnetic_order": "none"}, "notes_on_the_results": {"notes": ["Charges from +1 to −1 were calculated, in a supercell of 120 atoms whose images lie 11.9 Å apart. There, at one mean-value k-point, away from Γ, VASP relaxed 14 defect structures with PBEsol, and then, with r²SCAN, the best at each charge that the defect held. A relaxation stops, often at its first step in the second functional, once it is predicted to gain under 4 meV more in the first or 8 meV in the second, and that gain is counted. One that runs out of steps may have up to 50 meV left. The size correction (after Kumagai and Oba) uses a static permittivity of 4.8 to 5.6 by axis. Of three sites it is on the one that is lowest at a charge of +1, by 0.03 and 0.10 eV in PBEsol. Its other charges were started only there, and on another site its levels may differ.", "VASP then ran HSE06 on three of the defect's structures and on the perfect cell, with the atoms held. Those are the states that were stable in r²SCAN or might become so, and the hybrid hasn't tested any other charge. The valence-band top is the perfect cell's highest level, moved by r²SCAN's step from its k-point to the true top, and the gap of 8.1 eV is HSE06's by our DFT code.", "As the Fermi level rises through the gap, the defect's charge goes from +1 to −1. (+1/−1) lies 5.77 eV above the valence-band top and 2.34 eV below the conduction-band bottom. It takes more than one electron at once (negative U), and there the charge 0 lies 0.21 eV higher.", "Counting from the valence-band top, the study from r²SCAN's energies, in the same gap, has (+1/−1) at 5.71 eV.", "At a charge of +1, it has 2 O at 1.59 Å and 2 F at 1.60 Å, where B had 2 O at 1.42 Å and 2 F at 1.46 Å. At a charge of −1, it has 2 O at 1.70 Å and 1 F at 1.73 Å, where B had 2 O at 1.42 Å and 2 F at 1.46 Å (of which 1 F is now 2.75 Å away), and lies 0.6 Å off the site, and one F atom has moved 2.2 Å off its site.", "At a charge of −1 at least one starting structure didn't settle, or rearranged the whole cell, and is left out.", "HSE06 often makes so wide a gap too narrow, by a few tenths of an eV or, in the widest, by over 2 eV, so levels may lie further from one edge or both than is given, and one just inside the true gap may be missed."], "on_the_method": {"known_error": "Twenty donors' levels were 0.13 eV from measured ones on average, but the eight deeper than 0.1 eV were 0.3 off and the worst 1.2."}}, "run_times": {"this_property": ["Our DFT code, r²SCAN single point (60 atoms, 12 k-points): 32 s on 4 vCPUs (Intel Xeon Platinum 8375C).", "Our DFT code, HSE06 single point (60 atoms, 8 k-points): 3.5 min on 32 vCPUs (Intel Xeon).", "Our DFT code, r²SCAN single point with band energies (60 atoms, 45 k-points, bands at 4 k-points): 18 s on 16 vCPUs (Intel Xeon).", "Our DFT code, r²SCAN DFPT Γ-point phonons, permittivity and Born charges with their ground state (60 atoms, 12 k-points, further k-points of its own for the field's response): 9 s on one H100 GPU.", "pydefect, finite-size charge corrections, 16 runs: 2 to 4 s each on 4 vCPUs, summing to 38 s.", "Its runs, timed or not, include those on the perfect crystal, and the semilocal search for the defect's structures."]}}